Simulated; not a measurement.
{"formula": "PuCoBC", "space_group": "P4/nmm", "property": "electric field gradients and quadrupole couplings", "method": {"name": "r²SCAN", "program": "dft", "known_error": "In our tests on 74 crystals, none a known magnet or with a U, 83 quadrupole couplings lay typically 10% from the measured ones, but small ones can be far off, and in four salts with nearly degenerate d orbitals Fe's Mössbauer splittings were mostly 1.6 to 3 times too large."}, "notes": ["The gradients are for atoms at rest. Vzz is the tensor's principal value of largest size. A coupling is the size of eQVzz/h, for the isotope's tabulated quadrupole moment Q (Stone, IAEA, INDC(NDS)-0833, 2021).", "Spin–orbit coupling is left out, which can move the gradients at and beside Pu. In our tests it moved some heavy elements' by next to nothing, and Bi's in Bi₂Se₃ by over half.", "The remaining notes are on the crystal's structure and ground state.", "r²SCAN puts the magnetic metals Cr, Fe and Co too low in energy beside many of their compounds, so one that has been made can seem unstable, most of all where that element is among its competing phases.", "A partly filled 5f shell has several states in r²SCAN, and a calculation can end in one that is up to 0.1 eV per atom above the lowest, with another gap and another ranking of the magnetic orders. In our tests, r²SCAN's volumes for metals with moments on plutonium ran from 6% too small to 10% too large.", "The ground state's moments on plutonium are the spins alone, without the orbital moments that spin–orbit coupling brings. The real moments on plutonium, and their order, may be quite different, and in many such metals they vanish.", "DFT can miss strong correlation in the 5f bands of plutonium, so the real states at the Fermi level may be quite different.", "r²SCAN can give a metal moments that are too large, or that the real one lacks, and can choose the wrong order."], "caution": "Some of these results are doubtful; see the notes after them.", "values": {"sites": {"Pu": {"Vzz_1e21_V_per_m2": null}, "Co": {"Vzz_1e21_V_per_m2": 7.1, "asymmetry": 0.0, "isotope": "59Co", "quadrupole_coupling_size_MHz": 72.1, "highest_NQR_line_MHz": 15.5}, "B": {"Vzz_1e21_V_per_m2": -0.87, "asymmetry": 0.02, "Vzz_axis": "along c (towards a neighbouring C)", "isotope": "11B", "quadrupole_coupling_size_MHz": 0.85, "highest_NQR_line_MHz": 0.425}, "C": {"Vzz_1e21_V_per_m2": -0.62, "asymmetry": 0.52}}}, "structure": {"origin_choice": 2, "cell": {"a": 3.58, "c": 7.393}, "sites": [["Pu", "2c", 0.25, 0.25, 0.3262], ["Co", "2a", 0.75, 0.25, 0], ["B", "2c", 0.25, 0.25, 0.8615], ["C", "2c", 0.25, 0.25, 0.648]], "relaxed_in": "r²SCAN", "starting_structure": "a calculated one from the Alexandria database"}, "ground_state": {"method": "r²SCAN", "program": "dft", "energy_above_hull_meV_per_atom": 16, "magnetic_order": "ferrimagnetic"}, "notes_on_the_results": {"notes": ["In 10²¹ V/m², Vzz comes out as +5.68 (asymmetry 0.49) at Pu. That isn't given as a value, since the f shell may be partly filled, and this calculation can't be relied on for which of its orbitals are filled.", "By Löwdin's projections, B's p orbital along the axis of Vzz holds 0.90 electrons, and the two across it 0.84 each on average. These counts move charge from anions to cations, so they compare only between sites with like neighbours, and to about 0.03 electron. In our tests an imbalance of under 0.2 electron followed the gradient poorly.", "At Co and C, a coarser mesh of k-points may change the gradient by up to a quarter, or by 0.04 × 10²¹ V/m² where it is small.", "The gradients are those of the magnetic state, whose order, uneven filling of the orbitals or slight distortion can give a site a gradient or an asymmetry that the structure's symmetry forbids. Where it makes a site's atoms differ, the largest is given. Vzz runs from +4.86 to +7.10 at Co. An NQR line leaves out the hyperfine field of that order, which would split it."]}, "run_times": {"this_property": ["r²SCAN single point with electric field gradients, 2 runs (8 atoms, spin-polarised): 2.7 min (1,960 k-points) and 5.0 min (4,096 k-points) on 16 vCPUs (Intel Xeon).", "r²SCAN single point (8 atoms, 1,024 k-points, spin-polarised): 96 s on 4 vCPUs (AMD EPYC).", "Together these used 2.2 vCPU-hours."]}}